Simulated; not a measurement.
{"formula": "LaRh2Ge2", "space_group": "I4/mmm", "property": "electric field gradients and quadrupole couplings", "method": {"name": "r²SCAN", "program": "dft", "known_error": "In our tests on 74 crystals, 83 quadrupole couplings of various elements lay typically 10% from the measured ones, and within 25% four times in five, though small ones can be far off."}, "notes": ["The gradients are for atoms at rest. Vzz is the tensor's principal value of largest size. A coupling is the size of eQVzz/h, for the isotope's tabulated quadrupole moment Q (Stone, IAEA, INDC(NDS)-0833, 2021)."], "caution": "Some of these results are doubtful; see the notes after them.", "structure": {"cell": {"a": 4.187, "c": 10.662}, "sites": [["La", "2a", 0, 0, 0], ["Rh", "4d", 0, 0.5, 0.25], ["Ge", "4e", 0, 0, 0.3715]], "relaxed_in": "r²SCAN", "starting_structure": "a calculated one from the Materials Project"}, "values": {"sites": {"La": {"Vzz_1e21_V_per_m2": -6.26, "asymmetry": 0.0, "Vzz_axis": "along c", "isotope": "139La", "quadrupole_coupling_size_MHz": 31.2, "highest_NQR_line_MHz": 6.68}, "Rh": {"Vzz_1e21_V_per_m2": -3.24, "asymmetry": 0.0}, "Ge": {"Vzz_1e21_V_per_m2": 6.04, "asymmetry": 0.0, "isotope": "73Ge", "quadrupole_coupling_size_MHz": 28.6, "highest_NQR_line_MHz": 4.77}}}, "ground_state": {"method": "r²SCAN", "program": "dft", "energy_above_hull_meV_per_atom": 0, "magnetic_order": "none"}, "notes_on_the_results": {"notes": ["At Rh and Ge, a coarser mesh of k-points may change the gradient by up to a quarter, or by 0.04 × 10²¹ V/m² where it is small.", "The remaining notes are on the crystal's structure and ground state.", "Learned potentials relaxed some other structures of this formula and put them higher, and DFT didn't calculate them, so one may still be lower."]}, "run_times": {"this_property": ["r²SCAN single point with electric field gradients, 2 runs (5 atoms): 18 s (1,944 k-points) and 36 s (4,608 k-points) on 4 vCPUs (Intel Xeon)."]}}